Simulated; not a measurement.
{"formula": "Hf2Pd9Ag", "space_group": "P4/mmm", "property": "optical response and colour of a metal", "method": {"name": "r²SCAN", "program": "dft", "known_error": "In our tests on 21 metals, its reflectance near 633 nm missed the measured one by 4 percentage points in the median, but by 19 to 28 in copper, TiN and AuAl₂, and in an earlier test by 38 in VN."}, "notes": ["The spectrum is that of independent particles, without local fields or spin–orbit coupling. The free electrons' damping isn't calculated, but taken as 0.1 eV. The transitions between bands are smeared by 0.1 eV, and their lifetimes, which would smooth peaks and dips, are left out.", "A reflectance is a flat surface's at normal incidence, and the colour is that of its mirror reflection in daylight. They and ε are means over polarisations. The film is free-standing and has that mean ε, and the sunlight is AM1.5G. The sphere is far smaller than the wavelength, and a value for a range is a mean over photon energy.", "The lowest plasmon is taken as the first energy at which ε₁ rises through zero with an ε₂ under 2, or under 5 if that zero is sharp. The strongest peak of energy loss can lie far higher. Over 8 eV ε₁ often grazes zero, so the plasmon can be many eV wide, and another zero could have counted. Its energy hasn't been tested against measurement."], "values": {"unscreened_plasma_energy_of_free_electrons_eV": 4.01, "least_unscreened_plasma_energy_over_polarisations_eV": 2.35, "polarisation_of_plasmon_and_onset": "across c", "lowest_plasmon_eV": 9.23, "interband_onset_eV": null, "reflectance_percent": {"450 nm": 64, "550 nm": 61, "633 nm": 54, "650 nm": 53}, "permittivity_at_633_nm": {"ε1": 21, "ε2": 27}, "interband_ε2": {"0.5 eV": 39, "0.75 eV": 37, "1 eV": 18, "1.25 eV": 13, "1.5 eV": 14, "2 eV": 29, "3 eV": 16, "5 eV": 7.7}, "colour_CIELAB": {"L*": 82, "a*": -6, "b*": -2, "C*": 6}, "sunlight_absorbed_by_an_opaque_piece_percent": 44, "daylight_through_a_10_nm_film_percent": 11, "width_of_hyperbolic_range_eV": 0.0, "absorption_of_a_small_sphere_in_water_um2_per_um3": {"400 to 700 nm": 9.8, "700 to 1350 nm": 5.4}, "mean_interband_ε2_from_800_to_2500_nm": 23}, "structure": {"cell": {"a": 3.978, "c": 11.93}, "sites": [["Hf", "2g", 0, 0, 0.3287], ["Pd", "1c", 0.5, 0.5, 0], ["Pd", "2e", 0, 0.5, 0.5], ["Pd", "2h", 0.5, 0.5, 0.3362], ["Pd", "4i", 0, 0.5, 0.1711], ["Ag", "1a", 0, 0, 0]], "relaxed_in": "r²SCAN", "starting_structure": "a calculated one from the Alexandria database"}, "ground_state": {"method": "r²SCAN", "program": "dft", "energy_above_hull_meV_per_atom": 4, "magnetic_order": "none"}, "notes_on_the_results": {"notes": ["The free electrons' plasma energy is 4.01 eV (4.6 across c and 2.4 along c). The plasmon is given for light polarised across c, where the crystal conducts best. That polarisation's ε₁ first rises through zero at 1.10 eV, but with an ε₂ of 15 that is too damped to count as a plasmon. The lowest zero that is sharp, or has little loss, is the plasmon at 9.23 eV.", "Up to 8 eV, the mean ε₂ of the transitions between bands has a local peak of 42 at 2.3 eV. For light polarised across c, the ε₂ of the transitions between bands is already over 1 at 0.3 eV, the lowest energy that is looked at, so no onset is given. A clear window, in which it stays under 1 just above the plasmon, is looked for only where the plasmon lies under 5 eV.", "At 633 nm, depending on the polarisation, it reflects 53% across c and 56% along c, a contrast of 3 points.", "Between 0.5 and 5 eV, a small sphere of it in water absorbs with its most prominent peak at 1.16 eV, where its cross-section for each volume is 7.3 μm² per μm³ and ε is 2.3 + 14i for the polarisation that absorbs most. By 5 eV that cross-section has risen further, to 69. The sphere's plasmon needs ε₁ near −3.5 and a small ε₂.", "From 0.31 eV to 0.78 eV, ε₁ is negative for one polarisation and positive for another. But to count as hyperbolic it has to be larger in size than ε₂ in both, and no such range is 0.05 eV wide. Within that stretch it comes nearest at 0.52 eV, where ε is −65 + 50i across c and 43 + 50i along c."]}, "run_times": {"this_property": ["r²SCAN single point with independent-particle optics (12 atoms, 324 k-points, 162-point k-mesh for the optics, 231 bands, k·p interpolation between the k-points): 2.9 min on 4 vCPUs (AMD EPYC)."]}}